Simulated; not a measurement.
{"step": "cyclo[CCH2CH2CCHCH2CHCH]* → cyclo[CCCH2CH2CCHCH2CH]* + H*", "face": "Ir(100)", "about": "Part of a network of reactions for the thermal atomic layer deposition of Ir on itself. The slab was cut from the crystal at rev-vdW-DF2's lattice (a = 3.859 Å), and is 7.7 Å thick, with its lowest 60% of atoms held. In rev-vdW-DF2 its surface energy is 22% above that of the lowest face that was tried, (111). In rev-vdW-DF2's tests of this slab with Cl, CO and an adatom, a finer k-mesh than the energies' moved an energy of adsorption by up to 0.009 eV (0.5%), a wider cell (where the site was the same) by 0.02 eV (0.9%), and more held layers by 0.06 eV (3.3%), where the percentages are of those energies' mean size. This face is as it was cut. A real clean Ir(100) takes on a denser, nearly hexagonal top layer, which many adsorbates undo, and which wasn't calculated.", "method": "Plane-wave PAW DFT in our DFT code. rev-vdW-DF2 made the structures and vibrations, from starts that learned potentials proposed, and r²SCAN+rVV10, optB88-vdW and RPBE are single points on those structures. optB88-vdW is close kin to rev-vdW-DF2, so their agreement shows little, and RPBE has no dispersion, so it binds large fragments too weakly. A star marks what is adsorbed. Each fragment is alone in its cell on a clean face, where a film that grows is crowded and rough. Energies are electronic, with no zero-point energy unless they say so. The slab is Ir80, with its lowest 48 atoms held, in a cell of 1.19 nm² by 25 Å, with a dipole correction. Its k-mesh is 2×2 shifted for structures and 3×3 shifted for energies, which are extrapolated from a Gaussian smearing of 0.2 eV. Each energy had a search for lower electronic states. rev-vdW-DF2's also tested for a magnet, and the other methods have spin only where it found one. Wavenumbers are with the slab held still, so by the reduced mass the stretch of a bond to one of its atoms is too low, by up to about half where that atom is much the lighter. Reactants and products are each at their lowest found, and apart, from runs that aren't among those timed here. Atoms count as bonded within 1.22 times the sum of their covalent radii plus 0.1 Å, and hollows of different stacking aren't told apart.", "search": "The learned potential PET-MAD began 18 scans and 40 guesses with the bonds half made, and refined the lowest, which it also tried at 24 other places. Another learned potential climbed from 32 copies of the lowest tops. DFT tried 1 of the lowest paths, and a lower one may exist. Moves between sites and conformers are taken to be faster than the step. One calculator jumped between all these structures, which is the likely cause of any warning on its trajectory's energy.", "known_errors": ["Against 15 barriers of small molecules on Ru, Rh, Ir and NiAl, derived from measurements (three are those of functionals that match molecular beams, one of them RPBE), the mean absolute error was 0.41 eV (46% of the mean size) in rev-vdW-DF2, 0.50 (55%) in r²SCAN+rVV10, 0.35 (39%) in optB88-vdW and 0.16 (18%) in RPBE. On average rev-vdW-DF2 put the 7 from the gas 0.56 eV (77%) too low, the 5 splittings on the surface 0.29 eV (31%) too low and the 3 recombinations 0.28 eV (22%) too high. In rev-vdW-DF2, 29 differences between them of over 0.2 eV (0.87 on average) were 58% off, and 86% had the right sign. So rev-vdW-DF2 missed our pass mark (0.2 eV and 25%, with differences under 50% off and 85% right in sign). RPBE met it. Trends between faces are barely tested. No measured case had a halogen, a precursor or a large ligand, or was on Mo or a silicide.", "A random 162 steps were searched again on PET-MAD alone, about three times as hard and from another seed. In rev-vdW-DF2 its top was over 0.1 eV lower (about 14% of a typical barrier) in 24, and that much higher in 11. Only 10 of the lower ones were converged saddles that lead to the products, and those were at most 0.5 eV lower.", "As a test of the program alone, VASP made r²SCAN+rVV10 single points on the same structures for 1099 steps of smaller fragments without spin. Its barriers differed from our DFT code's by a mean 0.004 eV (0.6% of their mean size), and by at most 0.03."], "outcome": "The top is a saddle that was converged on DFT's forces, with a negative curvature along its mode. DFT relaxations from its two sides gave the structures before and after it. Those could stop at 0.05 eV/Å, so either may be a shelf and no true minimum.", "top_above_the_reactants_eV": {"rev-vdW-DF2": 0.17, "r²SCAN+rVV10": 0.25, "optB88-vdW": 0.16, "RPBE": 0.17, "range": "0.09 eV, 48% of their mean size (0.09 eV without RPBE)"}, "reaction_energy_eV": {"rev-vdW-DF2": -0.48, "r²SCAN+rVV10": -0.45, "optB88-vdW": -0.49, "RPBE": -0.47, "range": "0.04 eV, 8% of their mean size (0.04 eV without RPBE)", "signs": "agree"}, "rates": {"about": "By transition-state theory, at kT/h over the highest in free energy of the top and the two sides, with no tunnelling, diffusion or count of equivalent paths. Where two fragments meet, a constant is per site, and is to be multiplied by both coverages. The adsorbate's atoms vibrate harmonically on a rigid slab, with imaginary modes and those under 50 cm⁻¹ raised to that, which understates the entropy of what is loosely bound.", "°C": [200, 300, 400], "forward": {"rev-vdW-DF2_zero_point_change_to_the_top_eV": -0.09, "rev-vdW-DF2_prefactor_over_the_top_at_300_°C_per_s": "7.6e+12", "log10_rate_constant_per_s": {"rev-vdW-DF2": [12.0, 12.2, 12.3], "r²SCAN+rVV10": [11.1, 11.4, 11.7], "optB88-vdW": [12.0, 12.2, 12.4], "RPBE": [11.9, 12.2, 12.3], "range": [0.9, 0.8, 0.7], "range_without_RPBE": [0.9, 0.8, 0.7]}}, "backward": {"rev-vdW-DF2_zero_point_change_to_the_top_eV": 0.0, "rev-vdW-DF2_prefactor_over_the_top_at_300_°C_per_s": "7.6e+12", "log10_rate_constant_per_s": {"rev-vdW-DF2": [6.0, 7.2, 8.1], "r²SCAN+rVV10": [5.4, 6.7, 7.7], "optB88-vdW": [5.9, 7.2, 8.0], "RPBE": [6.1, 7.3, 8.1], "range": [0.7, 0.6, 0.4], "range_without_RPBE": [0.6, 0.5, 0.4]}}}, "in_rev-vdW-DF2": {"apart": {"cyclo[CCH2CH2CCHCH2CHCH]*": "C to 2 Ir (×3); C to 1 Ir (×2); H to 1 Ir", "cyclo[CCCH2CH2CCHCH2CH]*": "C to 2 Ir (×3); C to 1 Ir (×2)", "H*": "H to 2 Ir"}, "along_the_path": {"before": {"eV_against_the_top_on_the_structures_mesh": -0.09, "parting_C2–H3_Å": 1.17, "bonded": "C to 2 Ir (×3); H to 1 Ir; C to 1 Ir (×2)"}, "top": {"eV_against_the_top_on_the_structures_mesh": 0.0, "parting_C2–H3_Å": 1.47, "bonded": "C to 2 Ir (×3); H to 1 Ir; C to 1 Ir (×2)"}, "after": {"eV_against_the_top_on_the_structures_mesh": -0.63, "parting_C2–H3_Å": 2.92, "bonded": "C to 2 Ir (×3); H to 2 Ir; C to 1 Ir (×2)"}}, "at_the_top": {"bonds_to_the_slab_Å": {"C1–Ir(s)": [2.09, 2.12], "C2–Ir(s)": [2.16, 2.18], "H3–Ir(s)": [1.68], "C4–Ir(s)": [2.13], "C9–Ir(s)": [2.2], "C11–Ir(s)": [2.08, 2.13]}, "own_bonds_Å": {"C1–C2": 1.47, "C2–C4": 1.45, "C4–C6": 1.52, "C6–C9": 1.54, "C9–C11": 1.5, "C11–C12": 1.53, "C1–C15": 1.53, "C12–C15": 1.59}, "bader_charge_e": -0.5, "bader_charges_e": {"C1": -0.2, "C2": -0.21, "C4": -0.08, "C6": 0.05, "C9": -0.1, "C11": -0.23, "C12": 0.03, "C15": 0.04}, "work_function_eV": {"clean": 5.81, "with_it": 4.75}, "d_band_centre_of_the_bonded_atoms_when_clean_eV": -2.02, "largest_move_of_a_slab_atom_Å": 0.17, "wavenumbers_cm-1": "737i 153 192 208 231 272 289 347 365 401 442 452 513 585 634 647 675 690 759 809 817 839 874 916 948 958 985 1009 1045 1084 1155 1161 1181 1186 1224 1259 1272 1302 1333 1401 1408 1423 1852 2865 2890 2904 2929 2965 2974 2997 3022", "structure_Å": "C1 0.00 0.00 1.58; C2 -1.47 0.03 1.56; H3 -2.06 1.35 1.81; C4 -2.42 -0.92 2.12; H5 -3.38 -0.50 2.41; C6 -2.07 -2.23 2.81; H7 -1.56 -2.04 3.78; H8 -3.02 -2.73 3.05; C9 -1.21 -3.20 1.97; H10 -1.11 -4.13 2.55; C11 0.17 -2.72 1.64; C12 0.99 -2.08 2.76; H13 0.75 -2.55 3.74; H14 2.06 -2.23 2.57; C15 0.71 -0.51 2.85; H16 1.68 0.00 2.95; H17 0.10 -0.27 3.74; Ir(s) 0.61 1.40 0.11; Ir(s) 0.53 -1.33 0.06; Ir(s) -2.16 1.54 0.14; Ir(s) -2.25 -1.28 0.03; Ir(s) -2.11 -3.94 0.11; Ir(s) 0.64 -3.99 0.06"}}, "run_times": ["a search for a fragment's poses with the learned potential PET-MAD (97 atoms): 799 s on 16 vCPUs (AMD EPYC).", "a search for a step's saddles with the learned potential PET-MAD (97 atoms): 981 s on 16 vCPUs (Intel Xeon).", "rev-vdW-DF2 search for a saddle and its ends in our DFT code, with the learned potential PET-MAD choosing the steps (97 atoms): 611 s on 16 vCPUs (AMD EPYC).", "rev-vdW-DF2 relaxation of a slab in our DFT code (80 atoms): 58 s on 16 vCPUs (Intel Xeon).", "rev-vdW-DF2 single point on a slab in our DFT code, with a search for lower electronic states, 3 runs (80 to 97 atoms): 29 to 641 s each on 16 vCPUs (AMD EPYC).", "r²SCAN+rVV10 single point on a slab in our DFT code, with a search for lower electronic states, 2 runs (80 to 97 atoms): 193 to 689 s each on 16 vCPUs (AMD EPYC).", "optB88-vdW single point on a slab in our DFT code, with a search for lower electronic states, 2 runs (80 to 97 atoms): 49 to 84 s each on 16 vCPUs (AMD EPYC).", "RPBE single point on a slab in our DFT code, with a search for lower electronic states, 2 runs (80 to 97 atoms): 56 to 72 s each on 16 vCPUs (AMD EPYC).", "searches for saddles and their ends with a learned potential, and not DFT (97 atoms): 19 s on one shared H100.", "rev-vdW-DF2 force constants of an adsorbate by finite differences in our DFT code, 3 runs (97 atoms): 719 to 1,120 s each on 16 vCPUs (AMD EPYC)."]}